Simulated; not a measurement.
{"formula": "Mn2I3Cl", "space_group": "C2/m", "property": "relaxed structure and formation energy", "method": {"name": "r²SCAN+U+rVV10 (U = 1.7 eV on Mn)", "program": "our DFT code", "known_error": "On oxides and halides with a U in our tests, it missed measured formation enthalpies by 0.03 eV per atom and volumes by 2% on average. Its competing phases and elements may have used any of our builds. Put on one zero, their energies agreed within 0.13 meV per atom in nine of ten, but about one magnetic run in fifty ended in another state."}, "notes": ["A learned potential took the relaxation's first steps, and DFT finished it. No distortion of lower symmetry was looked for, except any that an order of spins or orbitals brings, so the crystal may be unstable against one.", "The values with spin–orbit coupling rest on a further run, with no atom moved and the spins started along c. All the others leave it out. In our tests on six compounds, our DFT code and VASP differed by 0.01 eV per atom on average in the coupling's effect on the formation energy.", "The hull is built from a list of measured and predicted phases of these elements, in the same method. Most of those were relaxed by a learned potential and then loosely by DFT, which in a few left the potential's cell as it was.", "The energies of the metals with a U, and of O₂, F₂ and Cl₂, each have a shift that is fitted to measured formation enthalpies.", "A label such as Mn1 counts that element's sites, in the structure's order.", "The formation energy is relative to Mn's fitted energy, solid I₂ and Cl₂'s fitted energy.", "Our list of phases has no other structure of this formula, so none was compared.", "In our tests on five chlorides and bromides, the gap in r²SCAN with a U was up to 1.5 eV too narrow.", "r²SCAN+U+rVV10 can choose the wrong magnetic order, or give one to a crystal that really has none."], "values": {"formation_energy_eV_per_atom": -1.024, "energy_above_hull_meV_per_atom": 21, "band_gap_eV": 2.94, "gap_is_direct": true, "least_direct_gap_eV": 2.94, "density_g_per_cm3": 4.5, "volume_Å3_per_atom": 32.38, "magnetic_order": "antiferromagnetic", "kind_of_order_is_decided_in_this_method": true, "net_moment_μB_per_formula_unit": 0.0, "formation_energy_with_spin_orbit_eV_per_atom": -1.01, "band_gap_with_spin_orbit_eV": 2.84, "dimensions_of_bonding": 2, "is_polar": false, "nearest_neighbours_Å": {"Mn–Cl": 2.57, "Mn–I": 2.84}, "neighbours": {"Mn1": "2 Cl at 2.61 Å and 4 I (1 at 2.84, 1 at 2.87 and 2 at 2.94 Å) [MnCl₂I₄ octahedron, angles 85 to 102°]", "Mn2": "1 Cl at 2.57 Å and 5 I (2 at 2.88, 2 at 2.89 and 1 at 2.98 Å) [MnClI₅ octahedron]", "I1": "3 Mn (1 at 2.87 and 2 at 2.89 Å)", "I2": "3 Mn (2 at 2.88 and 1 at 2.98 Å)", "I3": "3 Mn (1 at 2.84 and 2 at 2.94 Å)", "Cl": "3 Mn (1 at 2.57 and 2 at 2.61 Å)"}, "shortest_distances_of_other_pairs_Å": {"Mn–Mn": 3.93}, "lowest_mixture_of_other_formulas": [{"formula": "MnI2", "space_group": "P-3m1", "share_of_atoms": 0.75, "formation_energy_eV_per_atom": -0.848, "structure_is_from": "the Materials Project"}, {"formula": "MnCl2", "space_group": "R-3m", "share_of_atoms": 0.25, "formation_energy_eV_per_atom": -1.635, "structure_is_from": "the Materials Project"}], "energy_above_that_mixture_meV_per_atom": 21}, "structure": {"cell": {"a": 17.825, "b": 4.054, "c": 13.805, "beta": 128.85}, "sites": [["Mn", "4i", 0.2446, 0, 0.1232], ["Mn", "4i", 0.2541, 0, 0.6319], ["I", "4i", 0.1192, 0, 0.1871], ["I", "4i", 0.3715, 0, 0.5464], ["I", "4i", 0.3752, 0, 0.0705], ["Cl", "4i", 0.167, 0, 0.7258]], "relaxed_in": "r²SCAN+U+rVV10 (U = 1.7 eV on Mn)", "before_relaxation": {"source": "a calculated one from the Alexandria database", "space_group": "C2/m", "cell": {"a": 19.032, "b": 4.067, "c": 13.826, "beta": 126.22}, "sites": [["Mn", "4i", 0.2379, 0, 0.1173], ["Mn", "4i", 0.2604, 0, 0.6373], ["I", "4i", 0.1241, 0, 0.191], ["I", "4i", 0.3554, 0, 0.531], ["I", "4i", 0.3646, 0, 0.0671], ["Cl", "4i", 0.1836, 0, 0.7384]]}}, "notes_on_the_results": {"notes": ["Through its 4 I and 2 Cl, Mn1 shares edges with 6 Mn. Through its 5 I and 1 Cl, Mn2 shares edges with 6 Mn.", "The strongest bonds, judged by their lengths, form layers, and the shortest contact between those is I–I at 4.10 Å.", "Occupations of the d shells' natural orbitals, out of 1 for each spin, with U = 1.7 eV on Mn: Mn1, majority 1.00 × 5 and minority 0.11, 0.09, 0.02 × 3; Mn2, majority 1.00 × 5 and minority 0.12, 0.10, 0.02 × 3.", "The band gap is direct, at the zone-boundary point k = (0, 0, 0.5). The valence bands are as high at Γ, to within 0.01 eV. The conduction bands are as low at the zone-boundary point k = (1, 0, 0), to within 0.01 eV. Here k is in the reciprocal axes of the conventional cell."]}, "run_times": {"relaxation_and_ground_state": ["The learned potential PET-OMat, first guess at the structure, which DFT may not use (12 atoms): 14 s on 4 vCPUs (AMD EPYC).", "Our DFT code, r²SCAN+U+rVV10 single point, 9 runs (12 atoms, spin-polarised): from 10 s (24 k-points, light settings) to 29 s (24 k-points) on 4 vCPUs, summing to 2.7 min.", "Our DFT code, r²SCAN+U+rVV10 single point, 26 runs (spin-polarised, light settings): from 6 s (24 atoms, 10 k-points) to 38 s (12 atoms, 48 k-points) on 16 vCPUs, summing to 5.8 min.", "Our DFT code, r²SCAN+U+rVV10 relaxation, 10 runs (spin-polarised): from 11 s (12 atoms, 36 k-points, 2 steps) to 63 s (12 atoms, 24 k-points, 8 steps) on 16 vCPUs, summing to 5.1 min.", "Our DFT code, r²SCAN+U+rVV10 single point with band energies, 3 runs (12 atoms, spin-polarised): from 13 s (20 k-points, bands at 13 k-points) to 1.9 min (120 k-points, bands at 35 k-points) on 16 vCPUs (Intel Xeon), summing to 3.3 min.", "Our DFT code, r²SCAN+U+rVV10+SOC single point with band energies (12 atoms, 20 k-points, bands at 13 k-points): 39 s on 16 vCPUs (Intel Xeon).", "Together these used 4.2 vCPU-hours."]}}